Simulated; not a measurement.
{"formula": "CrH2F2", "space_group": "C2/m", "property": "band gap", "method": {"name": "HSE06, without phonons or spin–orbit coupling", "program": "dft", "known_error": "In our tests on 44 magnetic insulators of 3d metals, HSE06 missed the measured gap, mostly an edge of absorption, by 0.7 eV on average, and was usually too wide."}, "notes": ["Whether the gap is direct is judged in the zone of the magnetic cell, which is 4 times as large as the crystal's primitive cell and folds its bands.", "Excitations within a partly filled d shell can absorb light far below this gap.", "The remaining notes are on the crystal's structure and ground state.", "r²SCAN+U+rVV10 can choose the wrong magnetic order, or give one to a crystal that really has none."], "caution": "The crystal's structure or ground state is in some doubt; see the notes after the results.", "values": {"band_gap_eV": 4.73, "gap_type": "direct", "least_direct_gap_eV": 4.73, "sizes_of_the_largest_moments_within_atomic_spheres_μB": {"Cr": 3.13}}, "structure": {"cell": {"a": 6.566, "b": 3.036, "c": 6.07, "beta": 99.43}, "sites": [["Cr", "2a", 0, 0, 0], ["H", "4i", 0.0574, 0, 0.5149], ["F", "4i", 0.3366, 0, 0.8499]], "relaxed_in": "r²SCAN+U+rVV10 (U = 1 eV on Cr)", "starting_structure": "a calculated one from the Alexandria database"}, "ground_state": {"method": "r²SCAN+U+rVV10", "program": "dft", "energy_above_hull_meV_per_atom": 78, "band_gap_eV": 2.78, "magnetic_order": "antiferromagnetic"}, "notes_on_the_results": {"notes": ["The remaining notes are on the crystal's structure and ground state.", "The lowest calculated mixture of competing phases rests on the fitted energy of Cr, with which that metal's compounds are usually off by 0.1 eV for each of its atoms, and seldom by over 0.3. Alloys and other metal-rich compounds of Cr are left out in r²SCAN+U+rVV10, and one of them might lower the mixture."]}, "run_times": {"this_property": ["HSE06 single point with band energies (20 atoms, 36 k-points, bands at 4 k-points, spin-polarised): 41 s on 16 vCPUs (Intel Xeon)."]}}